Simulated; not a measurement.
{"formula": "PrOCl", "space_group": "P4/nmm", "property": "large polarons", "method": {"name": "r²SCAN, by Fröhlich's model and Feynman's solution of it, from the band masses, the Born charges and the vibrations at Γ", "program": "our DFT code", "known_error": "In our tests on six simple semiconductors and halides, the electrons' coupling lay within 20% of the value that follows from measurements in five (listed by Devreese, arXiv:cond-mat/0004497) and was half of it in CuCl (whose measured phonon we took from memory), and holes, edges of d or f bands and compounds of Pb, Bi or Po weren't tested; none of those tests used our PAW files with 4f in the core."}, "notes": ["With 4f held in the core, the band edges are those of the other electrons, and the real crystal may have a 4f level between them.", "Masses are in electron masses, at the polar phonons' energy from each band edge, and α is the Fröhlich coupling. The model leaves out short-range forces, which can trap a carrier whatever its α.", "Here k is in the reciprocal vectors of the cell that is given.", "The remaining notes are on the crystal's structure and ground state.", "Pr is calculated as trivalent, with its 4f electrons held in the core, so their moment and levels are left out. Its PAW file is pslibrary's, regenerated with an added f projector that was set by agreement with VASP.", "Pr's filled 4f level can really lie above the anions' bands, and narrow the gap greatly.", "The gap in r²SCAN is usually too narrow, unless a real 4f level lies inside it."], "values": {"electron_frohlich_coupling": 2.24, "electron_polaron_binding_meV": 101, "electron_polaron_mass_m_e": 0.8, "hole_frohlich_coupling": null, "hole_polaron_binding_meV": null, "hole_polaron_mass_m_e": null, "mean_longitudinal_polar_phonon_meV": 44}, "structure": {"origin_choice": 2, "cell": {"a": 4.092, "c": 6.847}, "sites": [["Pr", "2c", 0.25, 0.25, 0.175], ["O", "2a", 0.75, 0.25, 0], ["Cl", "2c", 0.25, 0.25, 0.6284]], "relaxed_in": "r²SCAN", "starting_structure": "a measured one from the Crystallography Open Database"}, "ground_state": {"method": "r²SCAN", "program": "our DFT code", "energy_above_hull_meV_per_atom": 0, "magnetic_order_without_4f_moments": "none"}, "notes_on_the_results": {"notes": ["ε∞ is 4.06 and ε₀ is 13.4, and 1/ε∞ − 1/ε₀, as a mean over directions, is 0.171. The longitudinal polar modes that screen most lie between 18 and 66 meV. One mean stands for them only roughly.", "Electrons, at Γ: the conductivity mass is 0.51, and α uses ⟨√m⟩² = 0.52. Summed over the polar modes, α is 2.24, and with a mean phonon of 44 meV the length √(ħ/2mω) is 12.9 Å. The polaron is bound by 101 meV, and its mass is 0.80.", "Holes, at a point near k = (0.21, 0, 0.5): the conductivity mass is 2.0, and α uses ⟨√m⟩² = 2.4. Summed over the polar modes, α is 4.81, and with a mean phonon of 44 meV the length √(ħ/2mω) is 6.0 Å. The polaron is bound by 228 meV, and its mass is 8.2. By direction and band, the masses run from about 1.4 to 5.6 or more, so one mass stands for them only roughly. So heavy a carrier, with so short a length, may really be a small polaron, which this model doesn't describe. None of these numbers for the holes counts as a value, since in r²SCAN another valley at a point near k = (0.19, 0.19, 0), or a flat stretch of the band, lies within 0.05 eV of their edge, and the model leaves that out."]}, "run_times": {"this_property": ["Our DFT code, r²SCAN DFPT Γ-point phonons, permittivity and Born charges with their ground state (6 atoms, 72 k-points, 144-point k-mesh for the field's response in a reduced basis, 480-point k-mesh for the sum of the electric susceptibility): 1.9 min on 4 vCPUs (AMD EPYC).", "Our DFT code, r²SCAN single point with band energies, 4 runs (6 atoms, 72 k-points): from 4 s (bands at 18 k-points) to 7 s (bands at 98 k-points) on 4 vCPUs (AMD EPYC), summing to 21 s.", "Together these used 8.9 vCPU-minutes."]}}